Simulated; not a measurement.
{"formula": "Na2Au2ThTe4", "space_group": "C2/m", "property": "refractive index and optical absorption", "method": {"name": "r²SCAN with spin–orbit coupling, by independent particles, with the shift that would give HSE06's gap without the coupling, and without excitons, local fields or phonons", "program": "dft", "known_error": "In our tests it missed 15 measured gaps of compounds of Tl, Pb or Bi by 0.4 eV on average, mostly too low, and eight refractive indices were 4% too high."}, "notes": ["Each transition is smeared by 0.1 eV, which limits how well an onset is placed.", "The remaining notes are on the crystal's structure and ground state.", "Without spin–orbit coupling, a narrow gap in r²SCAN+rVV10 of a compound of Sb, Te, Hg or Tl can be too wide as well as too narrow."], "caution": "Some of these results are doubtful; see the notes after them.", "structure": {"cell": {"a": 15.516, "b": 4.397, "c": 8.19, "beta": 112.93}, "sites": [["Na", "4i", 0.1296, 0, 0.5805], ["Au", "4i", 0.3174, 0, 0.9759], ["Th", "2a", 0, 0, 0], ["Te", "4i", 0.2143, 0, 0.245], ["Te", "4i", 0.4863, 0, 0.2627]], "relaxed_in": "r²SCAN+rVV10", "starting_structure": "a calculated one from the Alexandria database"}, "values": {"refractive_index_at_long_wavelengths": 3.17, "electronic_permittivity": 10.1, "refractive_index_at_589_nm": 3.67, "refractive_index_at_589_nm_by_polarisation": {"along b": 3.58, "at 15° from c": 3.68, "at 38° from a": 3.75}, "birefringence_at_long_wavelengths": 0.221, "birefringence_at_589_nm": 0.167, "abbe_number": null, "onset_of_direct_absorption_at_1_per_μm_eV": 1.05, "onset_above_band_gap_eV": 0.56, "onset_of_direct_absorption_at_10_per_μm_eV": 1.9, "direct_absorption_at_589_nm_per_μm": 13, "efficiency_of_an_ideal_solar_cell_0.5_μm_thick_by_direct_absorption_percent": 10.0}, "ground_state": {"method": "r²SCAN+rVV10", "program": "dft", "energy_above_hull_meV_per_atom": 58, "magnetic_order": "none"}, "notes_on_the_results": {"notes": ["Every transition is moved up by 0.18 eV, which without the coupling would make the least direct gap 0.53 eV, as in HSE06. The coupling narrows r²SCAN's least direct gap by 0.04 eV, to 0.31 eV, which the shift makes 0.49 eV. It narrows r²SCAN's band gap by 0.04 eV, and the same change turns the 0.53 eV in HSE06 into 0.49 eV.", "Direct absorption that is under 1 per μm, but can still matter in a thick piece, begins at the least direct gap of 0.49 eV.", "Some polarisation reaches 1 per μm at 0.93 eV, and at 1.42 eV all of them do, a spread of 0.49 eV. The first polarisation lies along b and the last nearly perpendicular to the ab plane, 90° apart.", "Up to 7 eV, the mean ε₂, smoothed by 0.1 eV, has a peak of 12 at 3.2 eV.", "Light of 589 nm lies above the direct gap, so the index there is the real part of a complex one, which we haven't tested and which can change fast with the wavelength. The mean index rises by 0.1675 from 656 to 486 nm, for an Abbe number of 15.9, which doesn't count, since the crystal absorbs at or near those wavelengths.", "Sunlight (AM1.5G) offers 66.8 mA/cm² above the band gap of 0.49 eV, of which a film 500 nm thick on a mirror, with no reflection at its front, absorbs 48.6. With only the radiative loss of a perfect absorber with that gap, a film's efficiency would be 10.0%.", "Without the coupling, by the same functional and shift, absorption would reach 1 per μm at 1.10 eV, which is 0.57 eV above its band gap of 0.53 eV; the spread between polarisations would be 0.51 eV; at 589 nm the absorption would be 11 per μm and the index 3.67; a film's efficiency would be 11.0%.", "The onsets share the error of HSE06's gap. In our tests on 27 semiconductors to which it gave under 1 eV, HSE06 missed the measured gap by 0.2 eV on average."]}, "run_times": {"this_property": ["r²SCAN single point, 2 runs (9 atoms): 17 s (36 k-points) and 37 s (160 k-points) on 4 vCPUs (Intel Xeon).", "r²SCAN single point with band energies (9 atoms, 96 k-points, bands at 157 k-points): 6 s on 16 vCPUs (AMD EPYC).", "r²SCAN single point with band energies (9 atoms, 96 k-points, bands at 5 k-points): 23 s on 4 vCPUs (Intel Xeon).", "HSE06 single point with band energies (9 atoms, 72 k-points, bands at 2 k-points): 42 s on 16 vCPUs (Intel Xeon).", "r²SCAN+SOC single point with band energies (9 atoms, 60 k-points, with a search for the band edges over many further k-points): 32 s on 16 vCPUs (Intel Xeon).", "r²SCAN+SOC ground state and band symmetries (9 atoms, 144 k-points): 96 s on 16 vCPUs (Intel Xeon).", "r²SCAN+SOC single point with independent-particle optics (9 atoms, 225 k-points, 1,800-point k-mesh for the optics, 248 bands): 14 min on 16 vCPUs (Intel Xeon).", "r²SCAN single point with independent-particle optics (9 atoms, 225 k-points, 1,800-point k-mesh for the optics, 124 bands): 1.7 min on 16 vCPUs (Intel Xeon).", "r²SCAN single point with independent-particle optics (9 atoms, 144 k-points, 124 bands, k·p interpolation between the k-points): 2.6 min on 4 vCPUs (Intel Xeon).", "Together these used 5.3 vCPU-hours."]}}